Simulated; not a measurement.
{"reaction": "[SnF₂(OH)₃(H₂O)]⁻ + 2 H⁺ + 2 e⁻ ⇌ [SnF₂(OH)]⁻ + 3 H₂O", "what": "Reduction of Sn(IV) with 2 × fluoride, at a net charge of −1, to Sn(II), with a proton for each electron", "ligand": {"name": "fluoride", "as_a_neutral_molecule": "HF", "SMILES_without_its_movable_protons,_and_with_its_donors_numbered": "[F-:1]"}, "about": "An equilibrium in water at 25 °C and infinite dilution, of the sort that decides what wet etches, cleans and polishes dissolve and keep in solution. A complex here has one central atom, and is given in its lowest form found, with whatever number of bound waters that has. Ions and ligands are crossed to fill series, so many of these species would really precipitate, polymerise or react further, or form too slowly to be seen, and none of that is considered.", "series": ["Reduction of M(IV) with 2 × fluoride, at a net charge of −1, to M(II), with a proton for each electron", "Reduction of Sn(IV) with 2 × L, at a net charge of −1, to Sn(II), with a proton for each electron", "Reduction of Sn(IV) with n × fluoride, at a net charge of −1, to Sn(II), with a proton for each electron", "Reduction of Sn(IV) with 2 × fluoride, at a net charge of q, to Sn(II), with a proton for each electron"], "method": {"solvent": "There are two models of the water, both inside a continuum. The fuller one gives each solute 12 explicit outer waters, beyond any that are bound to its centre. The other has no outer waters. The continuum has no hydrogen bonds, and hydrates small or highly charged ions too weakly, so without outer waters a reaction that neutralises charge is often too favourable by many powers of ten.", "structures": "The learned potential OrbMol-v2, with a cheap continuum and corrections from DFT, searched the number of bound waters, the donors, the protons' places, the shape and the conformation. The lowest forms were then relaxed in B3LYP-D4 by PySCF, in C-PCM water with SMD's radii, with def2-SVP on H to F, def2-TZVP on heavier atoms (less the main groups' f functions), and diffuse functions on N, chalcogens and halogens. They were ranked by their free energy in ωB97M-V, the main method, less 8 kJ/mol for each bound water, which is our estimate of its gain from outer waters. The lowest was given outer waters, as were any close second and any likely form with one or two more bound waters, which may last only among outer ones. The lowest of those was then taken, by that method and the potential's vibrations, or by DFT's own where those were in doubt. It's used in every method. The model with no outer waters uses the form from which that cluster was begun, which needn't be its own lowest. Except under its clusters, a species is described below as it is with no outer waters.", "outer_waters": "The learned potential searched about 250 arrangements of the outer waters on that form, and B3LYP-D4 relaxed the whole of the likeliest cluster in which the solute keeps its protons and ligands. Its vibrations are from one-sided differences of DFT's forces, less the potential's estimate of their anharmonic error. A solute X has the chemical potential of X(H₂O)₁₂, less that of (H₂O)₁₂ at a twelfth of the liquid's concentration. One minimum so stands for the liquid's many arrangements. Bound waters may come off as it relaxes, which leaves more than 12 outer ones, and those further ones are subtracted at water's own chemical potential. The solute's conformation isn't searched again among the waters, so it may keep an inner hydrogen bond that they would really open. A free ligand, or an ion with only water's ligands, usually has the mean of two or three independent searches. Any CCSD(T) value with outer waters is ωB97M-V's, plus what CCSD(T) changes in the reaction without them, in which each proton is for this counted as H₃O⁺ less H₂O. There is none if a species has another form among the waters.", "free_energies": "All methods share the terms for nuclear motion: a rigid rotor with B3LYP-D4's unscaled harmonic vibrations, from differences of its forces, with Grimme's free-rotor entropy for modes under about 100 cm⁻¹. Small imaginary wavenumbers, which waters' nearly free turns often give, count as real. The terms include the spin's multiplicity and the symmetry number, which for a complex and its clusters is that of its donors on the nearest ideal polyhedron, halved if it's chiral and its ligand isn't. A linear complex has the whole molecule's, if that is larger. Other forms, conformers and orbital degeneracy aren't counted. Solutes are at 1 mol/L, and water is the pure liquid.", "energies": "Final energies are single points by PySCF, in the def2-TZVPD basis with density fitting, in SMD's continuum of water at 25 °C, with SMD18's radii for Br and I and at least 2 Å for each metal. Elements past Kr have def2's scalar-relativistic core potentials, and there is no other relativity, no spin–orbit coupling and no counterpoise correction. The second continuum is C-PCM, with 1.2 times the van der Waals radii (1.32 Å for H, and at least 2.4 Å for metals) and no surface tensions. The values in a vacuum are on the same structures. There most ions with two or more negative charges don't bind their last electrons, which only the basis holds in. CCSD(T) is a composite estimate of its basis limit in a vacuum, with ωB97M-V's solvation energy added: Hartree–Fock in quadruple zeta, MP2's correlation extrapolated from triple and quadruple zeta (both by PySCF), and Psi4's DLPNO-CCSD(T) less its local MP2 in triple zeta, with its normal cut-offs, but for a tight one on pairs and looser ones on triples. The bases are jun-cc-pV(n+d)Z for H, B to F and Al to Cl, cc-pwCVnZ for the d block, and aug-cc-pwCVnZ less its highest diffuse shell for the heavier p block, with core potentials from Cu on. The d block's outer cores and the heavier p block's d shells are correlated, and other cores are frozen. On 14 small reactions of ours, the local approximation was 0.014 eV (0.6% of their mean size) from canonical CCSD(T) on average, and at most 0.04 eV (3%), and bound every complex a little too weakly.", "water": "With outer waters, a water molecule's chemical potential is the step from (H₂O)₁₂ to (H₂O)₁₃, by the means of about 16 searches of each. Without them, it's that of one molecule in the continuum, at 55.34 mol/L.", "electrons": "The electron is at the standard hydrogen electrode, with H₂ gas at 1 bar calculated in the same method.", "properties": "Charges, spins and Wiberg's bond orders are of ωB97M-V's orbitals in SMD, in intrinsic atomic orbitals that are built on the free atoms' Hartree–Fock orbitals. The frontier levels are that calculation's too, where the lowest empty one is often a diffuse state, and the dipole is about the centre of mass.", "tests": "Of 464 species that were searched again with twice the starts, 13 came out over 14 kJ/mol lower with outer waters, which is 2.5 powers of ten in a constant, and 13 as much higher. The largest fall was 25 kJ/mol. Of 925 searches of outer waters on ions that had several, 1 ended over 25 kJ/mol above their middle one, or the lower of two. Such a stray is left out, but wouldn't be noticed in a complex with a ligand, which nearly always has only one. In 189 reactions with no outer waters, ωB97M-V/def2-QZVPPD was 2.9 kJ/mol from the main method on average (4.2% of their free energies' mean size). In 189 reactions with no outer waters, ωB97M-V by Psi4 was 0.9 kJ/mol from the main method on average (1.3% of their free energies' mean size).", "runs": "The runs below include those on rival forms, whose warnings needn't apply to the forms that are used."}, "results": [{"model": "with 12 outer waters", "equation": "[SnF₂(OH)₃(H₂O)]⁻ + 2 H⁺ + 2 e⁻ ⇌ [SnF₂(OH)]⁻ + 3 H₂O", "known_error": "Against 76 potentials that were measured, or follow from measured constants, ωB97M-V's values with 12 outer waters were 0.20 V off on average (34% of their mean size), with a mean error of +0.12. The other methods' average misses were: PBE0-D3(BJ) 0.19, r²SCAN-D4 0.31, CCSD(T) 0.08 (on 12). Between like-charged cases that differ only in the ion or the ligand, the 104 changes were off by 35% of their measured mean size, and 96% of the 83 of 0.2 V or more had the right sign. Within one oxidation state, the 46 changes were off by 14% of their measured mean size, and 100% of the 35 of 0.2 V or more had the right sign. The check of ωB97M-V, whose marks were 0.3 V, 50% and 85%, was passed. For the 6 with this case's charges, the mean error was +0.17, with a standard deviation of 0.39. For the 4 with this ion, the mean error was −0.08. Too few have this ligand to give an error for those.", "scatter": "Independent searches of one solute's outer waters scatter by about 6 kJ/mol, which here is a standard deviation of about 0.04 in the value.", "standard potential against the hydrogen electrode, in V": {"ωB97M-V": 0.12, "PBE0-D3(BJ)": 0.27, "r²SCAN-D4": 0.07, "CCSD(T)": 0.08}, "agreement": "The 4 methods agree in sign, and span 0.20, or 167% of ωB97M-V's value. They share the structures and the model of the water, whose errors aren't in that spread."}, {"model": "with no outer waters", "equation": "[SnF₂(OH)₃(H₂O)]⁻ + 2 H⁺ + 2 e⁻ ⇌ [SnF₂(OH)]⁻ + 3 H₂O", "known_error": "Against 76 potentials that were measured, or follow from measured constants, ωB97M-V's values with no outer waters were 0.47 V off on average (83% of their mean size), with a mean error of +0.43. The other methods' average misses were: PBE0-D3(BJ) 0.36, r²SCAN-D4 0.27, LC-ωPBE-D3(BJ) 0.44, CCSD(T) 0.29 (on 12). Between like-charged cases that differ only in the ion or the ligand, the 104 changes were off by 29% of their measured mean size, and 99% of the 83 of 0.2 V or more had the right sign. Within one oxidation state, the 46 changes were off by 18% of their measured mean size, and 100% of the 35 of 0.2 V or more had the right sign. The check of ωB97M-V, whose marks were 0.3 V, 50% and 85%, was missed. For the 6 with this case's charges, the mean error was +0.29, with a standard deviation of 0.45. For the 4 with this ion, the mean error was +0.70. Too few have this ligand to give an error for those.", "standard potential against the hydrogen electrode, in V": {"ωB97M-V": 0.31, "PBE0-D3(BJ)": 0.38, "r²SCAN-D4": 0.21, "LC-ωPBE-D3(BJ)": 0.24, "CCSD(T)": 0.27}, "agreement": "The 5 methods agree in sign, and span 0.17, or 55% of ωB97M-V's value. They share the structures and the model of the water, whose errors aren't in that spread.", "in_another_continuum": {"ωB97M-V in C-PCM": 0.3}}], "change_per_unit_of_pH_V": -0.059, "free_energy's_parts_kJ_per_mol, with H₂ as the reductant": {"ωB97M-V energy in a vacuum": 20.4, "ωB97M-V SMD solvation": -43.4, "B3LYP-D4 nuclear motion, with spin and symmetry": -36.2, "total with no outer waters": -59.2, "ωB97M-V change to the model with outer waters": 36.4, "total with 12 outer waters": -22.8}, "species": [{"species": "[SnF₂(OH)₃(H₂O)]⁻", "spin": "singlet", "coordination_number": 6, "shape": "octahedral", "opposite_each_other": ["F and F", "H₂O and OH", "OH and OH"], "bonds_to_the_centre": [{"donor": "F", "B3LYP-D4_lengths_Å": [2.031, 2.033], "ωB97M-V_bond_orders": [0.43, 0.43]}, {"donor": "OH", "B3LYP-D4_lengths_Å": [2.025, 2.03, 2.034], "ωB97M-V_bond_orders": [0.59, 0.59, 0.58]}, {"donor": "H₂O", "B3LYP-D4_lengths_Å": [2.329], "ωB97M-V_bond_orders": [0.24]}], "ωB97M-V_charges_e": {"Sn": 2.01, "F, on average": -0.71, "OH, on average": -0.59, "H₂O": 0.16}, "most_positive_proton": {"on": "O", "ωB97M-V_charge_e": 0.436, "B3LYP-D4_bond_length_Å": 0.973}, "ωB97M-V_levels_eV": {"highest filled": -10.703, "lowest empty": 0.377}, "ωB97M-V_dipole_D": 6.73, "ωB97M-V_SMD_solvation_energy_kJ_per_mol": -328.9, "CCSD_T1_diagnostic": 0.0146, "B3LYP-D4_zero_point_energy_kJ_per_mol": 173.9, "symmetry_number": 2, "searched": {"relaxations by the learned potential": 264, "constitutions ranked by DFT": 8, "forms that DFT began to relax": 6}, "other_forms": [{"form": "[SnF₂(OH)₃]⁻", "spin": "singlet", "shape": "trigonal bipyramidal", "donors": {"F": 2, "OH": 3}, "free_energy_above_it_with_no_outer_waters_kJ_per_mol": {"ωB97M-V": 1.9, "PBE0-D3(BJ)": -3.9, "r²SCAN-D4": 4.6, "LC-ωPBE-D3(BJ)": -3.4}}], "B3LYP-D4_harmonic_wavenumbers_cm⁻¹": "82 116 127 128 160 173 183 185 199 202 208 217 222 262 429 475 482 511 542 559 616 825 839 849 1566 3733 3790 3790 3794 3810", "B3LYP-D4_atoms_Å": "Sn 0.000 0.000 0.000; F 0.655 -0.255 1.907; F -0.584 -0.150 -1.939; O -1.851 -0.655 0.517; O -0.315 2.002 0.162; O 0.433 -2.277 -0.227; O 1.940 0.169 -0.557; H -1.914 -0.717 1.483; H -1.227 2.180 0.440; H -0.093 -2.838 0.368; H 1.362 -2.514 -0.063; H 1.997 0.310 -1.515", "its_clusters_with_outer_waters": [{"hydrogen_bonds_given_to_the_outer_waters": 5, "hydrogen_bonds_taken_from_them": 8, "ωB97M-V_charge_on_them_e": -0.23, "B3LYP-D4_bonds_to_the_centre_Å": {"F": [2.048, 2.063], "OH": [2.029, 2.041, 2.042], "H₂O": [2.196]}, "ωB97M-V_chemical_potential_less_that_with_no_outer_waters_kJ_per_mol": -19.3}], "the_first_cluster's_B3LYP-D4_atoms_Å": "Sn 0.000 0.000 0.000; F 0.990 0.244 1.794; F -0.859 -0.519 -1.785; O -1.657 -0.680 0.978; O -0.625 1.940 -0.115; O 0.662 -2.093 0.031; O 1.771 0.439 -0.889; H -1.891 -0.080 1.723; H -1.589 2.035 0.069; H 0.070 -2.671 0.599; H 1.608 -2.284 0.297; H 1.664 0.527 -1.854; O 0.722 0.612 -3.632; H 0.048 0.086 -3.146; H 0.901 0.130 -4.452; O -2.387 1.196 2.955; H -2.871 0.981 3.766; H -1.525 1.599 3.243; O -3.352 2.255 0.562; H -3.126 1.975 1.476; H -3.691 1.430 0.149; O 0.309 3.961 1.381; H 1.232 4.139 1.146; H 0.026 3.216 0.780; O -1.158 -3.279 1.558; H -0.755 -3.342 2.458; H -1.519 -2.359 1.500; O 0.165 -3.419 3.977; H 0.902 -2.786 3.767; H -0.303 -3.021 4.726; O 0.092 2.167 3.482; H 0.184 2.921 2.853; H 0.501 1.428 2.984; O 3.169 -2.596 0.796; H 3.679 -1.815 0.444; H 3.587 -3.390 0.432; O -3.922 -0.313 -0.460; H -3.096 -0.548 0.043; H -4.640 -0.761 0.011; O 4.190 -0.283 -0.076; H 3.302 0.022 -0.423; H 4.773 -0.310 -0.849; O 2.167 -1.718 3.249; H 2.627 -2.171 2.511; H 1.714 -0.975 2.794; O -0.038 3.142 -2.519; H 0.244 2.381 -3.062; H -0.263 2.729 -1.649"}, {"species": "[SnF₂(OH)]⁻", "spin": "singlet", "coordination_number": 3, "shape": "trigonal pyramidal", "bonds_to_the_centre": [{"donor": "F", "B3LYP-D4_lengths_Å": [2.088, 2.089], "ωB97M-V_bond_orders": [0.45, 0.45]}, {"donor": "OH", "B3LYP-D4_lengths_Å": [2.105], "ωB97M-V_bond_orders": [0.6]}], "ωB97M-V_charges_e": {"Sn": 1.12, "F, on average": -0.73, "OH": -0.65}, "most_positive_proton": {"on": "O", "ωB97M-V_charge_e": 0.373, "B3LYP-D4_bond_length_Å": 0.97}, "ωB97M-V_levels_eV": {"highest filled": -8.809, "lowest empty": 1.088}, "ωB97M-V_dipole_D": 8.26, "ωB97M-V_SMD_solvation_energy_kJ_per_mol": -279.9, "CCSD_T1_diagnostic": 0.0177, "B3LYP-D4_zero_point_energy_kJ_per_mol": 37.9, "symmetry_number": 1, "searched": {"relaxations by the learned potential": 264, "constitutions ranked by DFT": 7, "forms that DFT began to relax": 9}, "B3LYP-D4_harmonic_wavenumbers_cm⁻¹": "58 159 178 194 388 401 447 724 3789", "B3LYP-D4_atoms_Å": "Sn 0.000 0.000 0.000; F 1.059 1.800 -0.021; F -1.351 0.878 1.328; O -1.159 0.710 -1.608; H -1.295 0.012 -2.267", "forms_compared_with_outer_waters": {"about": "Each is from its own search, and as DFT left it. Their free energies are by ωB97M-V and the learned potential's vibrations, and are unsure by about 10 kJ/mol. ", "forms": [{"form": "[SnF₂(OH)]⁻", "spin": "singlet", "shape": "trigonal pyramidal", "donors": {"F": 2, "OH": 1}, "free_energy_kJ_per_mol": 0}, {"form": "[SnF₂(OH)(H₂O)]⁻", "spin": "singlet", "shape": "seesaw", "donors": {"F": 2, "OH": 1, "H₂O": 1}, "free_energy_kJ_per_mol": 16}]}, "its_clusters_with_outer_waters": [{"hydrogen_bonds_given_to_the_outer_waters": 1, "hydrogen_bonds_taken_from_them": 5, "ωB97M-V_charge_on_them_e": -0.32, "B3LYP-D4_bonds_to_the_centre_Å": {"F": [2.106, 2.125], "OH": [2.102]}, "ωB97M-V_chemical_potential_less_that_with_no_outer_waters_kJ_per_mol": -10.0}], "the_first_cluster's_B3LYP-D4_atoms_Å": "Sn 0.000 0.000 0.000; F 0.603 1.817 0.924; F -1.886 0.178 0.921; O -0.661 1.175 -1.613; H -1.124 0.634 -2.293; O -3.259 4.123 0.785; H -3.179 3.371 1.422; H -2.539 4.737 1.056; O -2.225 -0.166 -3.560; H -2.937 0.519 -3.528; H -1.842 -0.087 -4.447; O -4.124 1.801 -3.198; H -3.568 2.394 -2.629; H -4.340 2.329 -3.982; O -0.772 5.038 -2.753; H -1.463 4.429 -2.375; H -1.221 5.583 -3.416; O -0.329 3.344 2.950; H 0.062 2.799 2.231; H -0.547 4.200 2.516; O 1.038 2.843 -2.888; H 0.421 2.190 -2.456; H 0.481 3.638 -3.018; O -2.406 3.217 -1.639; H -2.710 3.502 -0.739; H -1.750 2.475 -1.511; O 2.147 3.514 -0.476; H 1.850 3.275 -1.393; H 1.623 2.907 0.096; O 0.640 5.854 -0.505; H 0.120 5.677 -1.323; H 1.229 5.066 -0.430; O -1.066 5.659 1.560; H -1.132 6.522 1.996; H -0.430 5.780 0.800; O -2.785 2.066 2.585; H -2.489 1.340 1.987; H -1.942 2.504 2.849; O 4.844 3.109 -0.140; H 3.876 3.271 -0.262; H 5.233 3.993 -0.069"}], "run_times": ["a search by a learned potential (OrbMol-v2, with a cheap continuum), with single points by B3LYP-D4 in C-PCM water in PySCF, 3 runs (3 to 12 atoms): 18 to 81 s each on 8 vCPUs (AMD EPYC, Intel Xeon).", "relaxation of the likeliest forms by B3LYP-D4 in C-PCM water, in PySCF (12 atoms): 278 s on 8 vCPUs (Intel Xeon).", "a search by a learned potential (OrbMol-v2, with a cheap continuum), with single points and forces by B3LYP-D4 in C-PCM water in PySCF, 2 runs (11 to 12 atoms): 85 to 105 s each on 8 vCPUs (AMD EPYC, Intel Xeon).", "relaxation of the likeliest forms by B3LYP-D4 in C-PCM water, in PySCF, 3 runs (3 to 11 atoms): 17 to 152 s each on 4 vCPUs (AMD EPYC, Intel Xeon).", "vibrations by B3LYP-D4 in C-PCM water, in PySCF, 5 runs (2 to 12 atoms): 5 to 455 s each on 4 vCPUs (AMD EPYC, Intel Xeon).", "def2-TZVPD single points in PySCF, in four functionals in SMD water, and in ωB97M-V also in C-PCM and a vacuum, 8 runs (2 to 12 atoms): 5 to 298 s each on 4 vCPUs (AMD EPYC, Intel Xeon).", "a search of outer waters by a learned potential (OrbMol-v2, with a cheap continuum), 3 runs (41 to 48 atoms): 388 to 773 s each on 32 vCPUs (AMD EPYC, Intel Xeon).", "relaxation with outer waters by B3LYP-D4 in C-PCM water, in PySCF, 3 runs (41 to 48 atoms): 278 to 956 s each on 16 vCPUs (Intel Xeon).", "vibrations with outer waters by B3LYP-D4 in C-PCM water, in PySCF, 3 runs (41 to 48 atoms): 1,186 to 1,441 s each on 32 vCPUs (AMD EPYC).", "def2-TZVPD single points in PySCF, in three functionals in SMD water, 3 runs (41 to 48 atoms): 523 to 993 s each on 16 vCPUs (AMD EPYC).", "a search for forms with more bound waters by a learned potential (OrbMol-v2, with a cheap continuum), with single points by B3LYP-D4 in C-PCM water in PySCF (11 atoms): 33 s on 8 vCPUs (Intel Xeon).", "relaxation by B3LYP-D4 in C-PCM water, in PySCF (2 atoms): 17 s on 4 vCPUs (AMD EPYC)."]}